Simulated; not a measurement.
{"series": "A molecule parts over two of the surface's atoms (the proton's relay: none; the surface: amorphous Al₂O₃ with 7.2 F per nm²; the site: 2; the cation's halogens: F; the atoms to which its halves are drawn: Al and O)", "what_changes": "the etchant", "about": "These values are gathered from the members' own records, and the series may have further members that aren't given here. A pair of members is compared in the methods that have both. The methods disagree on it if two put it in opposite orders, each by more than any stated margin, and it's otherwise too close to tell if one is within that margin. Signs are counted likewise. A percentage is null where the mean size is within the margin. Agreement between methods doesn't show that they're right.", "quantities": [{"quantity": "the barrier from the lowest earlier minimum on the surface to the saddle, in eV", "methods_and_checks": ["Plane-wave PAW DFT on slabs in VASP 6.6.1, with no zero-point terms. A learned potential proposed the structures, r²SCAN+rVV10 converged them, and any other method is a single point on those. This sort of step hasn't been checked against measurements. Where 17 saddles from the same search were set against experiments, mostly for small molecules on silicon and metals, r²SCAN+rVV10's energy from the gas was off by 0.38 eV on average (70% of their mean size), and too low in 16. These checks, and any counts of repeated searches, are from calculations in our DFT code, another code. The quickest 26 of 28 steps that were searched afresh in both codes had the same sort of outcome, though in one a search found only a part of the path. Their r²SCAN+rVV10 barriers and other energies differed by a mean 0.018 eV (under 2%), and by at most 0.05 eV but for two reaction energies (0.13 and 0.28 eV), whose searches probably found different products. The other 2 weren't compared. RPBE has no dispersion term, so can put a state that dispersion binds, as it does a large adsorbed molecule, far too high. The methods' agreement is therefore also counted without it."], "members": [{"member": "HCl", "note": "Its own record lists a doubt. Its path also pulls a cation from its site.", "r²SCAN+rVV10": 0.4, "HSE06-D3(BJ)": 0.44, "rev-vdW-DF2": 0.41, "RPBE": 0.48}, {"member": "HF", "note": "Its own record lists a doubt. Its path also pulls a cation from its site.", "r²SCAN+rVV10": 0.39, "HSE06-D3(BJ)": 0.44, "rev-vdW-DF2": 0.42, "RPBE": 0.49}], "agreement": {"margin": 0.03, "all methods but RPBE": {"on_each_member's_sign": {"agree": 2, "disagree": 0}, "on_each_pair's_order": {"agree": 0, "disagree": 0, "too_close_to_tell": 1}}, "all methods": {"on_each_member's_sign": {"agree": 2, "disagree": 0}, "on_each_pair's_order": {"agree": 0, "disagree": 0, "too_close_to_tell": 1}}, "HSE06-D3(BJ) against r²SCAN+rVV10": {"on_each_member's_sign": {"agree": 2, "disagree": 0}, "on_each_pair's_order": {"agree": 0, "disagree": 0, "too_close_to_tell": 1}, "mean_difference": 0.045, "mean_absolute_difference_as_percent_of_the_mean_size": 11.4, "mean_absolute_difference_in_changes_between_members_as_percent_of_their_mean_size": null}, "rev-vdW-DF2 against r²SCAN+rVV10": {"on_each_member's_sign": {"agree": 2, "disagree": 0}, "on_each_pair's_order": {"agree": 0, "disagree": 0, "too_close_to_tell": 1}, "mean_difference": 0.02, "mean_absolute_difference_as_percent_of_the_mean_size": 5.1, "mean_absolute_difference_in_changes_between_members_as_percent_of_their_mean_size": null}, "RPBE against r²SCAN+rVV10": {"on_each_member's_sign": {"agree": 2, "disagree": 0}, "on_each_pair's_order": {"agree": 0, "disagree": 0, "too_close_to_tell": 1}, "mean_difference": 0.09, "mean_absolute_difference_as_percent_of_the_mean_size": 22.8, "mean_absolute_difference_in_changes_between_members_as_percent_of_their_mean_size": null}}}, {"quantity": "the largest rise on the whole way from the reactants to the products, any desorption included, in eV", "methods_and_checks": ["Plane-wave PAW DFT on slabs in VASP 6.6.1, with no zero-point terms. A learned potential proposed the structures, r²SCAN+rVV10 converged them, and any other method is a single point on those. This sort of step hasn't been checked against measurements. Where 17 saddles from the same search were set against experiments, mostly for small molecules on silicon and metals, r²SCAN+rVV10's energy from the gas was off by 0.38 eV on average (70% of their mean size), and too low in 16. These checks, and any counts of repeated searches, are from calculations in our DFT code, another code. The quickest 26 of 28 steps that were searched afresh in both codes had the same sort of outcome, though in one a search found only a part of the path. Their r²SCAN+rVV10 barriers and other energies differed by a mean 0.018 eV (under 2%), and by at most 0.05 eV but for two reaction energies (0.13 and 0.28 eV), whose searches probably found different products. The other 2 weren't compared. RPBE has no dispersion term, so can put a state that dispersion binds, as it does a large adsorbed molecule, far too high. The methods' agreement is therefore also counted without it."], "members": [{"member": "HCl", "note": "Its own record lists a doubt. Its path also pulls a cation from its site.", "r²SCAN+rVV10": 0.4, "HSE06-D3(BJ)": 0.44, "rev-vdW-DF2": 0.41, "RPBE": 0.48}, {"member": "HF", "note": "Its own record lists a doubt. Its path also pulls a cation from its site.", "r²SCAN+rVV10": 0.39, "HSE06-D3(BJ)": 0.44, "rev-vdW-DF2": 0.42, "RPBE": 0.49}], "agreement": {"margin": 0.03, "all methods but RPBE": {"on_each_member's_sign": {"agree": 2, "disagree": 0}, "on_each_pair's_order": {"agree": 0, "disagree": 0, "too_close_to_tell": 1}}, "all methods": {"on_each_member's_sign": {"agree": 2, "disagree": 0}, "on_each_pair's_order": {"agree": 0, "disagree": 0, "too_close_to_tell": 1}}, "HSE06-D3(BJ) against r²SCAN+rVV10": {"on_each_member's_sign": {"agree": 2, "disagree": 0}, "on_each_pair's_order": {"agree": 0, "disagree": 0, "too_close_to_tell": 1}, "mean_difference": 0.045, "mean_absolute_difference_as_percent_of_the_mean_size": 11.4, "mean_absolute_difference_in_changes_between_members_as_percent_of_their_mean_size": null}, "rev-vdW-DF2 against r²SCAN+rVV10": {"on_each_member's_sign": {"agree": 2, "disagree": 0}, "on_each_pair's_order": {"agree": 0, "disagree": 0, "too_close_to_tell": 1}, "mean_difference": 0.02, "mean_absolute_difference_as_percent_of_the_mean_size": 5.1, "mean_absolute_difference_in_changes_between_members_as_percent_of_their_mean_size": null}, "RPBE against r²SCAN+rVV10": {"on_each_member's_sign": {"agree": 2, "disagree": 0}, "on_each_pair's_order": {"agree": 0, "disagree": 0, "too_close_to_tell": 1}, "mean_difference": 0.09, "mean_absolute_difference_as_percent_of_the_mean_size": 22.8, "mean_absolute_difference_in_changes_between_members_as_percent_of_their_mean_size": null}}}, {"quantity": "the saddle's energy from the gas, in eV", "methods_and_checks": ["Plane-wave PAW DFT on slabs in VASP 6.6.1, with no zero-point terms. A learned potential proposed the structures, r²SCAN+rVV10 converged them, and any other method is a single point on those. This sort of step hasn't been checked against measurements. Where 17 saddles from the same search were set against experiments, mostly for small molecules on silicon and metals, r²SCAN+rVV10's energy from the gas was off by 0.38 eV on average (70% of their mean size), and too low in 16. These checks, and any counts of repeated searches, are from calculations in our DFT code, another code. The quickest 26 of 28 steps that were searched afresh in both codes had the same sort of outcome, though in one a search found only a part of the path. Their r²SCAN+rVV10 barriers and other energies differed by a mean 0.018 eV (under 2%), and by at most 0.05 eV but for two reaction energies (0.13 and 0.28 eV), whose searches probably found different products. The other 2 weren't compared. RPBE has no dispersion term, so can put a state that dispersion binds, as it does a large adsorbed molecule, far too high. The methods' agreement is therefore also counted without it."], "members": [{"member": "HCl", "note": "Its own record lists a doubt. Its path also pulls a cation from its site.", "r²SCAN+rVV10": -0.28, "HSE06-D3(BJ)": -0.23, "rev-vdW-DF2": -0.23, "RPBE": 0.21}, {"member": "HF", "note": "Its own record lists a doubt. Its path also pulls a cation from its site.", "r²SCAN+rVV10": -0.62, "HSE06-D3(BJ)": -0.46, "rev-vdW-DF2": -0.5, "RPBE": -0.13}], "agreement": {"margin": 0.03, "all methods but RPBE": {"on_each_member's_sign": {"agree": 2, "disagree": 0}, "on_each_pair's_order": {"agree": 1, "disagree": 0}}, "all methods": {"on_each_member's_sign": {"agree": 1, "disagree": 1}, "on_each_pair's_order": {"agree": 1, "disagree": 0}}, "HSE06-D3(BJ) against r²SCAN+rVV10": {"on_each_member's_sign": {"agree": 2, "disagree": 0}, "on_each_pair's_order": {"agree": 1, "disagree": 0}, "mean_difference": 0.105, "mean_absolute_difference_as_percent_of_the_mean_size": 23.3, "mean_absolute_difference_in_changes_between_members_as_percent_of_their_mean_size": 32.4}, "rev-vdW-DF2 against r²SCAN+rVV10": {"on_each_member's_sign": {"agree": 2, "disagree": 0}, "on_each_pair's_order": {"agree": 1, "disagree": 0}, "mean_difference": 0.085, "mean_absolute_difference_as_percent_of_the_mean_size": 18.9, "mean_absolute_difference_in_changes_between_members_as_percent_of_their_mean_size": 20.6}, "RPBE against r²SCAN+rVV10": {"on_each_member's_sign": {"agree": 1, "disagree": 1}, "on_each_pair's_order": {"agree": 1, "disagree": 0}, "mean_difference": 0.49, "mean_absolute_difference_as_percent_of_the_mean_size": 108.9, "mean_absolute_difference_in_changes_between_members_as_percent_of_their_mean_size": 0.0}}}, {"quantity": "the adsorption energy, in eV", "methods_and_checks": ["Plane-wave PAW DFT on slabs in VASP 6.6.1, with no zero-point terms. A learned potential proposed the structures, r²SCAN+rVV10 converged them, and any other method is a single point on those. This sort of step hasn't been checked against measurements. Where 17 saddles from the same search were set against experiments, mostly for small molecules on silicon and metals, r²SCAN+rVV10's energy from the gas was off by 0.38 eV on average (70% of their mean size), and too low in 16. These checks, and any counts of repeated searches, are from calculations in our DFT code, another code. The quickest 26 of 28 steps that were searched afresh in both codes had the same sort of outcome, though in one a search found only a part of the path. Their r²SCAN+rVV10 barriers and other energies differed by a mean 0.018 eV (under 2%), and by at most 0.05 eV but for two reaction energies (0.13 and 0.28 eV), whose searches probably found different products. The other 2 weren't compared. RPBE has no dispersion term, so can put a state that dispersion binds, as it does a large adsorbed molecule, far too high. The methods' agreement is therefore also counted without it."], "members": [{"member": "HCl", "note": "Its own record lists a doubt. Its path also pulls a cation from its site.", "r²SCAN+rVV10": -0.68, "HSE06-D3(BJ)": -0.67, "rev-vdW-DF2": -0.64, "RPBE": -0.28}, {"member": "HF", "note": "Its own record lists a doubt. Its path also pulls a cation from its site.", "r²SCAN+rVV10": -1.01, "HSE06-D3(BJ)": -0.9, "rev-vdW-DF2": -0.92, "RPBE": -0.62}], "agreement": {"margin": 0.03, "all methods but RPBE": {"on_each_member's_sign": {"agree": 2, "disagree": 0}, "on_each_pair's_order": {"agree": 1, "disagree": 0}}, "all methods": {"on_each_member's_sign": {"agree": 2, "disagree": 0}, "on_each_pair's_order": {"agree": 1, "disagree": 0}}, "HSE06-D3(BJ) against r²SCAN+rVV10": {"on_each_member's_sign": {"agree": 2, "disagree": 0}, "on_each_pair's_order": {"agree": 1, "disagree": 0}, "mean_difference": 0.06, "mean_absolute_difference_as_percent_of_the_mean_size": 7.1, "mean_absolute_difference_in_changes_between_members_as_percent_of_their_mean_size": 30.3}, "rev-vdW-DF2 against r²SCAN+rVV10": {"on_each_member's_sign": {"agree": 2, "disagree": 0}, "on_each_pair's_order": {"agree": 1, "disagree": 0}, "mean_difference": 0.065, "mean_absolute_difference_as_percent_of_the_mean_size": 7.7, "mean_absolute_difference_in_changes_between_members_as_percent_of_their_mean_size": 15.2}, "RPBE against r²SCAN+rVV10": {"on_each_member's_sign": {"agree": 2, "disagree": 0}, "on_each_pair's_order": {"agree": 1, "disagree": 0}, "mean_difference": 0.395, "mean_absolute_difference_as_percent_of_the_mean_size": 46.7, "mean_absolute_difference_in_changes_between_members_as_percent_of_their_mean_size": 3.0}}}, {"quantity": "the reaction energy, in eV", "methods_and_checks": ["Plane-wave PAW DFT on slabs in VASP 6.6.1, with no zero-point terms. A learned potential proposed the structures, r²SCAN+rVV10 converged them, and any other method is a single point on those. This sort of step hasn't been checked against measurements. Where 17 saddles from the same search were set against experiments, mostly for small molecules on silicon and metals, r²SCAN+rVV10's energy from the gas was off by 0.38 eV on average (70% of their mean size), and too low in 16. These checks, and any counts of repeated searches, are from calculations in our DFT code, another code. The quickest 26 of 28 steps that were searched afresh in both codes had the same sort of outcome, though in one a search found only a part of the path. Their r²SCAN+rVV10 barriers and other energies differed by a mean 0.018 eV (under 2%), and by at most 0.05 eV but for two reaction energies (0.13 and 0.28 eV), whose searches probably found different products. The other 2 weren't compared. RPBE has no dispersion term, so can put a state that dispersion binds, as it does a large adsorbed molecule, far too high. The methods' agreement is therefore also counted without it."], "members": [{"member": "HCl", "note": "Its own record lists a doubt. Its path also pulls a cation from its site. Its path ends as *AlF–Cl + H (on 1 O).", "r²SCAN+rVV10": -1.15, "HSE06-D3(BJ)": -1.14, "rev-vdW-DF2": -1.11, "RPBE": -0.97}, {"member": "HF", "note": "Its own record lists a doubt. Its path also pulls a cation from its site. Its path ends as *AlF–F + H (on 1 O).", "r²SCAN+rVV10": -1.4, "HSE06-D3(BJ)": -1.28, "rev-vdW-DF2": -1.35, "RPBE": -1.26}], "agreement": {"margin": 0.03, "all methods but RPBE": {"on_each_member's_sign": {"agree": 2, "disagree": 0}, "on_each_pair's_order": {"agree": 1, "disagree": 0}}, "all methods": {"on_each_member's_sign": {"agree": 2, "disagree": 0}, "on_each_pair's_order": {"agree": 1, "disagree": 0}}, "HSE06-D3(BJ) against r²SCAN+rVV10": {"on_each_member's_sign": {"agree": 2, "disagree": 0}, "on_each_pair's_order": {"agree": 1, "disagree": 0}, "mean_difference": 0.065, "mean_absolute_difference_as_percent_of_the_mean_size": 5.1, "mean_absolute_difference_in_changes_between_members_as_percent_of_their_mean_size": 44.0}, "rev-vdW-DF2 against r²SCAN+rVV10": {"on_each_member's_sign": {"agree": 2, "disagree": 0}, "on_each_pair's_order": {"agree": 1, "disagree": 0}, "mean_difference": 0.045, "mean_absolute_difference_as_percent_of_the_mean_size": 3.5, "mean_absolute_difference_in_changes_between_members_as_percent_of_their_mean_size": 4.0}, "RPBE against r²SCAN+rVV10": {"on_each_member's_sign": {"agree": 2, "disagree": 0}, "on_each_pair's_order": {"agree": 1, "disagree": 0}, "mean_difference": 0.16, "mean_absolute_difference_as_percent_of_the_mean_size": 12.5, "mean_absolute_difference_in_changes_between_members_as_percent_of_their_mean_size": 16.0}}}]}